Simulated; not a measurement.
{"formula": "SnSe", "space_group": "Cmcm", "property": "point defect", "of": {"defect": "O on Se's site"}, "method": {"name": "HSE06 supercell at one k-point, with the atoms held where r²SCAN+rVV10 left them after a search in PBEsol, and corrected for its size", "program": "VASP 6.6.1, with our DFT code for the band gap and the permittivities, and pydefect 0.10.1 for the correction", "known_error": "This sort of defect wasn't checked systematically, but donors' levels deeper than 0.1 eV were 0.3 eV from measured ones on average, and anion vacancies' 0.5 eV."}, "notes": ["An electron that might trap itself beside it wasn't sought. Only the nearest neighbours are listed, so longer bonds may be left out.", "The remaining notes are on the crystal's structure and ground state.", "A real form can lie above another if it is made at high pressure or temperature. DFT can also misrank two forms, as r²SCAN puts rutile above anatase, and hcp Co above bcc."], "caution": "Some of these results are doubtful; see the notes after them.", "structure": {"cell": {"a": 4.249, "b": 11.787, "c": 4.224}, "sites": [["Sn", "4c", 0, 0.1252, 0.25], ["Se", "4c", 0, 0.3547, 0.25]], "relaxed_in": "r²SCAN+rVV10", "starting_structure": "a measured one from the Crystallography Open Database"}, "values": {"host_band_gap_eV": 0.48, "stable_charges": [0], "transition_levels": []}, "ground_state": {"method": "r²SCAN+rVV10", "program": "our DFT code", "energy_above_hull_meV_per_atom": 20, "magnetic_order": "none"}, "notes_on_the_results": {"notes": ["By its imaginary polar vibration the perfect crystal would distort at 0 K, and these numbers are for the undistorted form.", "Charges from +2 to −2 were calculated, in a supercell of 48 atoms whose images lie 11.8 Å apart. There, at one mean-value k-point, away from Γ, VASP relaxed 15 defect structures with PBEsol, and then, with r²SCAN+rVV10, the best at each charge that the defect held. A relaxation stops, often at its first step in the second functional, once it is predicted to gain under 4 meV more in the first or 8 meV in the second, and that gain is counted. One that runs out of steps may have up to 50 meV left. The size correction (after Kumagai and Oba) uses a static permittivity taken as 21 to over 200 by axis. In our DFT code's perturbation theory with r²SCAN a polar vibration is imaginary, at 68i cm⁻¹, so the crystal has no static permittivity of its own, and that vibration is taken as real and very soft.", "VASP then ran HSE06 on one of the defect's structures and on the perfect cell, with the atoms held. Those are the states that were stable in r²SCAN or might become so, and the hybrid hasn't tested any other charge. The valence-band top is the perfect cell's highest level, moved by r²SCAN's step from its k-point to the true top, and the gap of 0.5 eV is HSE06's by our DFT code. These values leave out spin–orbit coupling, which narrows the ground state's gap by 0.03 eV.", "The defect is neutral at every Fermi level, with no level found in the gap. No positive state was found to be stable in the gap. No negative state was found to be stable in the gap.", "Counting from the valence-band top, the study from r²SCAN+rVV10's energies, in the same gap, has no level in the gap.", "At a charge of 0, it has 3 Sn at 2.17 Å, where Se had 5 Sn at 2.70 to 3.01 Å (of which 2 Sn are now 3.87 Å away), and lies 0.7 Å off the site.", "The remaining notes are on the crystal's structure and ground state.", "The crystal lies 20 meV per atom above another structure of this formula, one from the Materials Project in space group Pnma.", "In r²SCAN+rVV10, a gap as narrow as this crystal's is often half the real one, or less."]}, "run_times": {"this_property": ["Our DFT code, r²SCAN single point, 2 runs (4 atoms): 4 s (120 k-points) and 7 s (420 k-points) on 4 vCPUs (AMD EPYC).", "Our DFT code, r²SCAN single point with band energies, 4 runs (4 atoms): from 5 s (192 k-points, bands at 4 k-points) to 7 s (216 k-points, bands at 24 k-points) on 4 vCPUs, summing to 26 s.", "Our DFT code, HSE06 single point with band energies (4 atoms, 189 k-points, bands at 10 k-points): 85 s on 16 vCPUs (Intel Xeon).", "Our DFT code, r²SCAN DFPT Γ-point phonons, permittivity and Born charges with their ground state (4 atoms, 420 k-points, 990-point k-mesh for the density and further k-points of its own for the field's response): 53 s on 16 vCPUs (AMD EPYC).", "pydefect, finite-size charge corrections, 12 runs: 3 s each on 4 vCPUs (AMD EPYC), summing to 36 s.", "Its runs, timed or not, include those on the perfect crystal, and the semilocal search for the defect's structures."]}}